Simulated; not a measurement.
{"formula": "ZnMnZrS4", "space_group": "Imma", "property": "altermagnetism and spin splitting", "method": {"name": "r²SCAN", "program": "dft", "known_error": "Its classing of a given order agreed with a second analysis for all 137 antiferromagnets in our tests, so it is as sure as the calculated order and structure."}, "notes": ["The remaining notes are on the crystal's structure and ground state.", "r²SCAN can give a metal moments that are too large, or that the real one lacks, and can choose the wrong order."], "caution": "The crystal's structure or ground state is in some doubt; see the notes after the results.", "structure": {"cell": {"a": 7.314, "b": 7.418, "c": 10.545}, "sites": [["Zn", "4e", 0, 0.25, 0.6413], ["Mn", "4c", 0.25, 0.25, 0.25], ["Zr", "4a", 0, 0, 0], ["S", "8h", 0, 0.0142, 0.2421], ["S", "8i", 0.2444, 0.25, 0.0001]], "relaxed_in": "r²SCAN", "starting_structure": "a calculated one from the Alexandria database"}, "values": {"is_altermagnet": false, "largest_spin_moment_within_a_sphere_μB": 4.27, "best_other_order_less_best_altermagnet_meV_per_magnetic_atom": -10}, "ground_state": {"method": "r²SCAN", "program": "dft", "energy_above_hull_meV_per_atom": 52, "magnetic_order": "antiferromagnetic"}, "notes_on_the_results": {"notes": ["In the calculated order, spins are opposed in all of the Mn–Mn pairs at 3.66 Å. The real crystal's pattern can be another.", "It isn't an altermagnet, since a translation takes one spin's atoms to the other's, which makes the two spins' bands the same at every k-point. Of the orders that were searched, the best altermagnet lies 10 meV per Mn higher. That compares the best order of each sort on the structure and k-points of the search's rougher runs, and so leaves out what each gains by relaxing.", "The remaining notes are on the crystal's structure and ground state.", "The ground state's bands, in r²SCAN, touch or overlap only slightly, and that functional can close a real gap."]}}